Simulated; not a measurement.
{"formula": "CaPtV2O8", "space_group": "P-3m1", "property": "elastic stiffness", "method": {"name": "r²SCAN, from the stresses under strains of about 1% with the atoms relaxed, at 0 K", "program": "dft", "known_error": "In our tests of r²SCAN on semiconductors and insulators without moments, the bulk modulus was typically 6% from the measured one (167 crystals), and the shear modulus 4%, mostly too high (57)."}, "notes": ["The constants are the independent ones, in Voigt's notation, with x along a and y in the plane of a and b.", "The first three moduli are a polycrystal's, as Hill's means of Reuss's and Voigt's bounds, and they give the sound speeds and the Debye temperature. The hydrostatic bulk modulus is a single crystal's, in the limit of zero pressure. The minimum conductivity is Cahill's estimate of what vibrations alone would carry in the same solid fully disordered, at high temperature, and isn't the crystal's.", "An elastically stable crystal can still have unstable vibrations.", "The values leave out spin–orbit coupling.", "The remaining notes are on the crystal's structure and ground state.", "In our tests on thirteen oxides of pentavalent V, the gap in r²SCAN was from 13% narrower than the measured one to 30% wider, and more often wider."], "caution": "Some of these results are doubtful; see the notes after them.", "values": {"bulk_modulus_GPa": 93.3, "shear_modulus_GPa": 23.7, "young_modulus_GPa": 65.6, "poisson_ratio": 0.38, "elastically_stable": true, "elastic_constants_GPa": {"C11": 157, "C12": 87.3, "C13": 63.8, "C33": 115, "C44": 17.1, "C14": 12.1}, "density_g_per_cm3": 4.59, "hydrostatic_bulk_modulus_GPa": 91.1, "bulk_modulus_bounds_GPa": [91.1, 95.4], "shear_modulus_bounds_GPa": [19.3, 28.1], "universal_anisotropy_index": 2.3, "bulk_over_shear_modulus": 3.93, "young_moduli_along_x_y_z_GPa": [80.7, 80.7, 81.8], "linear_compressibilities_along_x_y_z_per_TPa": [2.57, 2.57, 5.84], "longitudinal_sound_speed_km_per_s": 5.21, "transverse_sound_speed_km_per_s": 2.27, "mean_sound_speed_km_per_s": 2.57, "debye_temperature_K": 317, "minimum_lattice_thermal_conductivity_W_per_m_K": 0.93}, "structure": {"cell": {"a": 5.512, "c": 6.39}, "sites": [["Ca", "1a", 0, 0, 0], ["Pt", "1b", 0, 0, 0.5], ["V", "2d", "1/3", "2/3", 0.2293], ["O", "2d", "1/3", "2/3", 0.9758], ["O", "6i", 0.1576, 0.8424, 0.3009]], "relaxed_in": "r²SCAN", "starting_structure": "a calculated one from the Alexandria database"}, "ground_state": {"method": "r²SCAN", "program": "dft", "energy_above_hull_meV_per_atom": 82, "magnetic_order": "none"}, "notes_on_the_results": {"notes": ["The crystal is so anisotropic that its polycrystal's shear modulus, and what follows from that, is only a rough guide."]}, "run_times": {"this_property": ["r²SCAN relaxation in a fixed cell for the elastic constants, 4 runs (12 atoms, 135 k-points): from 7 s to 15 s (both of those: 5 steps) on 16 vCPUs, summing to 45 s.", "r²SCAN relaxation in a fixed cell for the elastic constants (12 atoms, 135 k-points, 4 steps): 17 s on 4 vCPUs (Intel Xeon).", "Together these used 13 vCPU-minutes."]}}